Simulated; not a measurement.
{"what": "The passage of one Sr atom through monolayer 1T-PtSe₂ with one Pt vacancy.", "series": ["Metals through monolayer 1T-PtSe₂ with one Pt vacancy (the metal changes)", "Sr through openings in monolayer 1T-PtSe₂ (the opening changes)", "Sr through sheets with one metal vacancy (the sheet changes)"], "method": "Plane-wave PAW DFT in our DFT code, with a smooth cutoff about 570 eV, Gaussian smearing of 0.01 eV, a dipole correction and a search for lower electronic states at each minimum and top. Structures, and every value that names no other method, are from r²SCAN+rVV10 on Γ alone, at its own lattice constant. The values of HSE06+rVV10, rev-vdW-DF2, RPBE are single points at those structures, and not their own minima or saddles. HSE06's rVV10 has our DFT code's own fitted damping. RPBE has no dispersion. Each value under energies includes the change that r²SCAN+rVV10 gave on a Γ-centred 3×3 k-mesh. The periodic cell is neutral, with one guest, and the sheet free-standing, with no substrate, metal film or field. Energies are static, with no zero-point or thermal terms, and with collinear spin and no spin–orbit coupling.", "search": "The learned potential PET-MAD-S 1.6 proposed the structures: it dropped the atom on up to ten spots of each face (or of one, where they're alike) and put it at 16 random places in the sheet, all within 2.7 Å of the defect's middle, and relaxed 4 ways through, of which 2 had their minima relaxed in DFT. The minima and tops given here were then relaxed in r²SCAN+rVV10, with every atom free and the cell fixed, the tops by a climbing elastic band. The atom was also dropped into the widest channel, and straight over the potential's best landing, in r²SCAN+rVV10 itself. The path is the lowest over all those hops, which may be joined through copies by symmetry. Hops that looked far lower than the highest weren't climbed. No path was tried on which the atom stays behind in place of one of the sheet's, so a lower route may exist. In the empty opening one Se has moved into the Pt site. If no minimum had that Se back and the guest on that site, one was started so.", "lab_check": "The barriers are unchecked, as we found no measured one for a metal's passage through a known opening. Against related measurements, mostly on supported sheets or bulk crystals, r²SCAN+rVV10 missed two of our marks. Taking a top under the free atom's energy plus 0.3 eV as passable, it gave 4 of 5 reported outcomes (3 of them inferred with DFT's help), but not the only one that was blocked, Au at bilayer silica. For K on graphene it gave a binding 46% (0.46 eV) stronger, and a height just over 7% lower, than those on graphite, against marks of 25% and 7%. It met our marks on 6 bond lengths in graphene's holes (1.2% off on average; 4 are EXAFS fits of N-doped carbon powders) and on adatoms' sites and magnetism (5 of 6 right, but not Co's site).", "known_errors": "The search can miss a lower path or minimum. A second one, with other random starts and twice the effort, moved 5 of 58 random cases' barriers by over 0.1 eV: one down by 0.4 eV (53%), and four up by 8 to 14%. Another learned potential led DFT to a barrier over 0.1 eV lower in 2 of 27 (by 4 to 5%), and to such a deeper minimum in 1 of 28 (by 7% of its binding). Cells about twice as large moved 10 barriers by 0.05 eV on average (1.5% of their mean, but 45% of the smallest), and their binding energies by up to 7%, though the cases that depend most on the k-mesh weren't among them. In 4 cases VASP, on the same structures, differed by up to 0.02 eV in the barrier (at most 8%) and up to 0.13 eV in the binding energy (29% of that one).", "definitions": "A minimum counts if the guest has pulled none of the sheet's atoms from its place and lies within 3.5 Å of the defect's axis, or else only where no other was found. A landing is the lowest such one that an atom dropped from that side relaxed into, which can lie within the sheet, or at which the proposed paths stopped at over 1.8 Å from the middle on that side, if the way from there has the same top. A barrier is the path's top over that landing, so it leaves out the energy to get away again afterwards. The binding energy is the free atom's and the empty sheet's, less that of the deepest minimum that counts, which needn't lie on the path. A height is over the sheet's middle plane, as that lies about the atom. The solid metal is fcc Sr. Here the atoms also count as in their places if all are within 1 Å of their sites in the perfect lattice, though moves and changed bonds count from the rebuilt empty opening.", "doubts": ["Some of these results are doubtful; see the notes after them."], "empty_sheet": {"cell": "Se32Pt15", "unstrained_lattice_constant_A": 3.684, "faces_are_alike": false, "widest_straight_channel_radius_to_the_nuclei_A": 1.81, "cell_moment_muB": {"r²SCAN+rVV10": 0.0, "HSE06+rVV10": 0.0, "rev-vdW-DF2": 0.0, "RPBE": 0.0}, "highest_filled_and_lowest_empty_level_from_the_upper_vacuum_eV": {"r²SCAN+rVV10": [-5.44, -4.6], "HSE06+rVV10": [-5.63, -4.49]}, "about": "This is the lowest form that was found from starts near the plain cut. One whose atoms have hopped to other sites could be lower.", "largest_move_as_the_opening_relaxed_A": 2.25, "rebuilt": "Its lowest form that was found, which is used here, has moved one Se from a height of -1.3 to -0.2 Å."}, "free_atom_moment_muB": {"r²SCAN+rVV10": 0.0, "HSE06+rVV10": 0.0, "rev-vdW-DF2": 0.0, "RPBE": 0.0}, "outcome": "A trap lies on the path, out of which the atom has to climb about 2.5 eV in r²SCAN+rVV10, more than the barrier from above. On the way from below the atom meets a trap, out of which it has to climb about 1.6 eV in r²SCAN+rVV10, more than the barrier from that side. In r²SCAN+rVV10 the opening holds the atom 3.7 eV more tightly than the perfect sheet does, so getting away costs more than passing.", "energies": {"barrier_from_below_eV": {"r²SCAN+rVV10": 0.84, "HSE06+rVV10": 0.98, "rev-vdW-DF2": 0.79, "RPBE": 0.64}, "binding_energy_eV": {"r²SCAN+rVV10": 6.46, "HSE06+rVV10": 6.22, "rev-vdW-DF2": 5.56, "RPBE": 4.9}, "top_over_the_free_atom_eV": {"r²SCAN+rVV10": -3.76, "HSE06+rVV10": -3.49, "rev-vdW-DF2": -3.04, "RPBE": -2.57}, "top_over_the_deepest_minimum_eV": {"r²SCAN+rVV10": 2.7, "HSE06+rVV10": 2.72, "rev-vdW-DF2": 2.52, "RPBE": 2.33}, "deepest_minimum_over_the_solid_metal_eV": {"r²SCAN+rVV10": -4.48}, "top_over_the_solid_metal_eV": {"r²SCAN+rVV10": -1.78}, "deepest_minimum_over_an_adatom_on_the_perfect_sheet_eV": {"r²SCAN+rVV10": -3.68, "HSE06+rVV10": -3.55, "rev-vdW-DF2": -3.32, "RPBE": -3.2}, "top_over_an_adatom_on_the_perfect_sheet_eV": {"r²SCAN+rVV10": -0.98, "HSE06+rVV10": -0.82, "rev-vdW-DF2": -0.81, "RPBE": -0.87}}, "landing_from_above": {"nearest_neighbours_A": {"Se": [2.87, 2.87, 2.9, 3.14]}, "guest_hirshfeld_moment_muB": 0.0, "guest_bader_charge_e": 1.5, "sheet_bonds_opened": ["Se–Se from 2.60 to 3.59 Å", "Se–Se from 2.61 to 3.87 Å", "Se–Se from 2.60 to 3.59 Å"], "largest_move_of_a_sheet_atom_A": 0.82, "cell_moment_muB": {"r²SCAN+rVV10": 0.0, "HSE06+rVV10": 0.0, "rev-vdW-DF2": 0.0, "RPBE": 0.0}, "highest_filled_and_lowest_empty_level_from_the_upper_vacuum_eV": {"r²SCAN+rVV10": [-4.57, -3.85], "HSE06+rVV10": [-4.88, -3.69]}}, "landing_from_below": {"height_A": -2.13, "nearest_neighbours_A": {"Pt": [2.95, 2.95], "Se": [3.09]}, "guest_hirshfeld_moment_muB": 0.09, "guest_bader_charge_e": 1.51, "largest_move_of_a_sheet_atom_A": 0.45, "cell_moment_muB": {"r²SCAN+rVV10": 2.0, "HSE06+rVV10": 2.0, "rev-vdW-DF2": 2.0, "RPBE": 2.0}, "highest_filled_and_lowest_empty_level_from_the_upper_vacuum_eV": {"r²SCAN+rVV10": [-5.33, -4.9], "HSE06+rVV10": [-5.64, -4.86]}}, "deepest_minimum": {"height_A": -0.01, "nearest_neighbours_A": {"Se": [2.97, 2.97, 2.97, 2.97, 2.97, 2.97]}, "guest_hirshfeld_moment_muB": 0.06, "guest_bader_charge_e": 1.44, "sheet_bonds_opened": ["Se–Se from 2.60 to 4.01 Å", "Se–Se from 2.61 to 5.93 Å", "Se–Se from 2.68 to 4.38 Å", "Se–Se from 2.68 to 4.38 Å", "Se–Se from 2.60 to 4.01 Å"], "sheet_bonds_made": ["Pt–Se from 3.55 to 2.51 Å", "Pt–Se from 3.55 to 2.51 Å"], "largest_move_of_a_sheet_atom_A": 2.72, "cell_moment_muB": {"r²SCAN+rVV10": 2.0, "HSE06+rVV10": 2.0, "rev-vdW-DF2": 2.0, "RPBE": 2.0}, "highest_filled_and_lowest_empty_level_from_the_upper_vacuum_eV": {"r²SCAN+rVV10": [-5.58, -5.23], "HSE06+rVV10": [-5.9, -5.24]}}, "top_of_the_path": {"height_A": -2.24, "nearest_neighbours_A": {"Pt": [2.99, 2.99], "Se": [3.04, 3.09, 3.09]}, "guest_hirshfeld_moment_muB": 0.0, "guest_bader_charge_e": 1.5, "sheet_bonds_opened": ["Se–Se from 2.60 to 3.92 Å", "Se–Se from 2.61 to 3.99 Å", "Se–Se from 2.60 to 3.91 Å"], "largest_move_of_a_sheet_atom_A": 1.68, "cell_moment_muB": {"r²SCAN+rVV10": 0.0, "HSE06+rVV10": 0.0, "rev-vdW-DF2": 0.0, "RPBE": 0.0}, "highest_filled_and_lowest_empty_level_from_the_upper_vacuum_eV": {"r²SCAN+rVV10": [-5.39, -4.96], "HSE06+rVV10": [-5.72, -4.86]}, "energy_of_bending_the_sheet_alone_eV": 1.47}, "path": {"about": "From above to below, in r²SCAN+rVV10, without the finer mesh. Energies count from the landing from above, and the images' include the smearing's entropy.", "steps": [{"minimum_eV": 0.0, "nearest_neighbours_A": {"Se": [2.87, 2.87, 2.9, 3.14]}}, {"hop": "climbed", "top_eV": 0.05, "images_height_A": [2.69, 2.45, 0.6, 0.35, 0.45, 0.55, 0.56, -0.01], "images_eV": [0.0, 0.04, -0.22, -0.16, 0.05, -0.31, -1.25, -1.56], "images_cell_moment_muB": [0.0, 0.0, 0.0, 0.0, 0.0, 0.0, 2.0, 2.0], "its_dips_relaxed": [{"minimum_eV": -0.37, "height_A": 0.04, "nearest_neighbours_A": {"Se": [2.92, 2.92, 3.03, 3.06, 3.25, 3.25], "Pt": [3.35, 3.35]}}]}, {"minimum_eV": -1.56, "height_A": -0.01, "nearest_neighbours_A": {"Se": [2.97, 2.97, 2.97, 2.97, 2.97, 2.97]}}, {"hop": "climbed", "top_eV": 0.05, "images_height_A": [-0.01, 0.42, 0.6, 0.71, 0.48, 0.45, 0.34, 0.32, 0.04], "images_eV": [-1.56, -1.44, -1.19, -0.34, -0.17, 0.05, 0.0, -0.28, -0.37], "images_cell_moment_muB": [2.0, 2.0, 2.0, 0.0, 0.0, 0.0, 0.0, 0.0, 0.0]}, {"minimum_eV": -0.37, "height_A": 0.04, "nearest_neighbours_A": {"Se": [2.92, 2.92, 3.03, 3.06, 3.24, 3.24], "Pt": [3.35, 3.35]}}, {"hop": "climbed", "top_eV": 0.94, "images_height_A": [0.04, -0.48, -1.08, -1.6, -1.98, -2.24, -2.23, -2.2, -2.13], "images_eV": [-0.37, -0.21, 0.43, 0.86, 0.88, 0.94, 0.68, 0.32, 0.19], "images_cell_moment_muB": [0.0, 0.0, 0.0, 0.0, 0.0, 0.0, 0.0, 2.0, 2.0]}, {"minimum_eV": 0.19, "height_A": -2.13, "nearest_neighbours_A": {"Pt": [2.95, 2.95], "Se": [3.09]}}], "crosses_this_far_from_the_axis_A": 0.5, "higher_paths_tops_eV": [1.49]}, "structures": {"about": "Cartesian positions in Å, from r²SCAN+rVV10, of the guest and of 24 of the sheet's atoms about its way.", "cell": [[14.737, 0.0, 0.0], [-7.368, 12.763, 0.0], [0.0, 0.0, 17.0]], "empty": ["Se 1.89 -1.15 1.36", "Se 0.00 -0.21 -0.15", "Pt -1.84 3.14 -0.05", "Se 0.00 2.02 1.21", "Se -1.96 1.08 -1.46", "Pt 1.82 -3.24 0.06", "Se 3.75 -4.32 1.33", "Se 1.82 -5.30 -1.30", "Pt 3.67 -0.04 -0.03", "Se 5.50 -1.11 1.29", "Se 3.62 -2.17 -1.35", "Pt 1.84 3.14 -0.05", "Se 3.67 2.09 1.30", "Se 1.96 1.08 -1.46", "Se -5.50 -1.11 1.29", "Se -3.75 -4.32 1.33", "Pt -3.67 -0.04 -0.03", "Se -1.89 -1.15 1.36", "Se -3.62 -2.17 -1.35", "Se -3.67 2.09 1.30", "Pt 0.00 -6.42 0.01", "Pt -1.82 -3.24 0.06", "Se 0.00 -4.28 1.34", "Se -1.82 -5.30 -1.30"], "landing_from_above": ["Sr 0.00 -0.10 2.39", "Se 2.42 -1.44 1.66", "Se 0.00 -0.33 -0.74", "Pt -1.84 3.18 0.03", "Se 0.00 2.71 1.66", "Se -1.89 1.06 -1.33", "Pt 1.89 -3.29 0.09", "Se 3.84 -4.40 1.34", "Se 1.79 -5.28 -1.36", "Pt 3.71 -0.05 0.01", "Se 5.57 -1.09 1.23", "Se 3.63 -2.17 -1.34", "Pt 1.84 3.18 0.03", "Se 3.70 2.10 1.33", "Se 1.89 1.06 -1.33", "Se -5.57 -1.09 1.23", "Se -3.84 -4.40 1.34", "Pt -3.71 -0.05 0.01", "Se -2.42 -1.44 1.66", "Se -3.63 -2.17 -1.34", "Se -3.70 2.10 1.33", "Pt 0.00 -6.41 -0.03", "Pt -1.89 -3.29 0.09", "Se 0.00 -4.29 1.32", "Se -1.79 -5.28 -1.36"], "landing_from_below": ["Sr 0.00 -2.60 -2.11", "Se 1.91 -1.18 1.36", "Se 0.00 -0.19 -0.16", "Pt -1.84 3.17 -0.04", "Se 0.00 2.40 1.44", "Se -1.90 1.07 -1.43", "Pt 1.87 -3.26 0.08", "Se 3.91 -4.42 1.42", "Se 1.81 -5.31 -1.33", "Pt 3.66 -0.04 -0.04", "Se 5.50 -1.11 1.27", "Se 3.62 -2.18 -1.35", "Pt 1.84 3.17 -0.04", "Se 3.67 2.08 1.29", "Se 1.90 1.07 -1.43", "Se -5.50 -1.11 1.27", "Se -3.91 -4.42 1.42", "Pt -3.66 -0.04 -0.04", "Se -1.91 -1.18 1.36", "Se -3.62 -2.18 -1.35", "Se -3.67 2.08 1.28", "Pt 0.00 -6.42 0.00", "Pt -1.87 -3.26 0.07", "Se 0.00 -4.28 1.33", "Se -1.81 -5.31 -1.33"], "deepest_minimum": ["Sr 0.00 0.00 -0.01", "Se 2.18 -1.26 1.55", "Se 0.00 -2.53 -1.56", "Pt -1.85 3.21 0.00", "Se 0.00 2.52 1.55", "Se -2.19 1.26 -1.56", "Pt 1.85 -3.21 0.00", "Se 3.69 -4.26 1.35", "Se 1.84 -5.33 -1.34", "Pt 3.71 0.00 0.00", "Se 5.53 -1.07 1.35", "Se 3.69 -2.13 -1.32", "Pt 1.85 3.21 0.00", "Se 3.69 2.13 1.32", "Se 2.19 1.27 -1.56", "Se -5.53 -1.07 1.35", "Se -3.69 -4.26 1.35", "Pt -3.71 0.00 0.00", "Se -2.18 -1.26 1.55", "Se -3.69 -2.13 -1.32", "Se -3.69 2.13 1.32", "Pt 0.00 -6.38 -0.01", "Pt -1.85 -3.21 0.00", "Se 0.00 -4.26 1.32", "Se -1.84 -5.33 -1.34"], "top_of_the_path": ["Sr 0.00 -3.01 -2.14", "Se 1.92 -1.18 1.38", "Se 0.00 0.01 -1.82", "Pt -1.84 3.14 -0.07", "Se 0.00 2.37 1.40", "Se -2.10 1.17 -1.54", "Pt 1.89 -3.25 0.16", "Se 3.87 -4.41 1.46", "Se 1.83 -5.35 -1.27", "Pt 3.64 -0.05 -0.01", "Se 5.49 -1.10 1.30", "Se 3.62 -2.20 -1.29", "Pt 1.84 3.14 -0.07", "Se 3.65 2.08 1.31", "Se 2.10 1.16 -1.54", "Se -5.49 -1.10 1.30", "Se -3.87 -4.41 1.46", "Pt -3.64 -0.05 -0.01", "Se -1.92 -1.18 1.38", "Se -3.62 -2.20 -1.29", "Se -3.65 2.08 1.31", "Pt 0.00 -6.42 0.07", "Pt -1.89 -3.25 0.16", "Se 0.00 -4.26 1.40", "Se -1.83 -5.35 -1.27"]}, "notes_on_the_results": {"doubts": ["At the landing from above the guest has pulled one of the sheet's atoms from its place, so the opening has changed."]}, "run_times": ["relaxation with r²SCAN+rVV10 in our DFT code (3 atoms): 9 s on 8 vCPUs (AMD EPYC).", "starting structures, relaxed by the learned potential PET-MAD-S 1.6 (47 atoms): 36 s on 4 vCPUs (AMD EPYC).", "r²SCAN+rVV10 relaxations in our DFT code, with searches for lower electronic states, 38 runs (47 to 48 atoms): 65 to 1,570 s each on 16 vCPUs (AMD EPYC, AMD EPYC 9755, Intel Xeon).", "a search for resting places and paths, by the learned potential PET-MAD-S 1.6 (48 atoms): 720 s on 8 vCPUs (AMD EPYC).", "r²SCAN+rVV10 climbing elastic band in our DFT code, with a search for lower electronic states at its top, 6 runs (48 atoms): 1,969 to 3,621 s each on 16 vCPUs (AMD EPYC 9755, Intel Xeon).", "single points in our DFT code, with searches for lower electronic states, by r²SCAN+rVV10, rev-vdW-DF2, RPBE, 6 runs (1 to 48 atoms): 103 to 2,296 s each on 16 vCPUs (AMD EPYC, AMD EPYC 9755, Intel Xeon).", "HSE06+rVV10 single point in our DFT code, started from r²SCAN+rVV10's, with searches for lower electronic states, 5 runs (1 to 48 atoms): 17 to 68 s each on one H100.", "single points in our DFT code, with searches for lower electronic states, by r²SCAN+rVV10 (47 atoms): 311 s on 16 vCPUs (AMD EPYC 9755).", "HSE06+rVV10 single point in our DFT code, started from r²SCAN+rVV10's, with searches for lower electronic states (47 atoms): 75 s on one H200.", "r²SCAN+rVV10 relaxation of the solid metal in our DFT code (1 atoms): 65 s on 8 vCPUs (Intel Xeon)."]}